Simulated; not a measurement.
{"formula": "Ba2YGaTe5", "space_group": "Cmc2_1", "property": "relaxed structure and ground state", "method": {"name": "r²SCAN", "program": "ABINIT 10.8.3", "in_general": "The crystal is relaxed with density functional theory in ABINIT, a plane-wave PAW code, using r²SCAN, a meta-GGA functional, with spin. DFT starts from a learned potential's guess (PET-MAD or PET-OMat) where that lies near the starting structure, and from the starting structure too where the guess goes far. A few collinear magnetic orders are tried wherever a moment survives, and the relaxation keeps the starting symmetry unless such an order lowers it. All this is at 0 K, for perfectly ordered crystals, without zero-point energy, spin–orbit coupling, a Hubbard U or long-range dispersion forces. ABINIT's PAW files are the JTH set, which was made with PBE.", "caveats": ["Spin–orbit coupling, which is left out, may narrow this gap. In our tests on 257 tellurides, pooled over methods from PBE and r²SCAN to hybrids and G₀W₀, it took 0.2 eV off the gap in the median, and up to 0.6."]}, "structure": {"cell": {"a": 4.493, "b": 20.487, "c": 14.293}, "sites": [["Ba", "4a", 0, 0.122, 0], ["Ba", "4a", 0, 0.126, 0.3614], ["Y", "4a", 0, 0.2042, 0.6611], ["Ga", "4a", 0, 0.4388, 0.2596], ["Te", "4a", 0, 0.0462, 0.6525], ["Te", "4a", 0, 0.2963, 0.017], ["Te", "4a", 0, 0.313, 0.3142], ["Te", "4a", 0, 0.3502, 0.6795], ["Te", "4a", 0, 0.4998, 0.9174]], "relaxed_in": "r²SCAN", "starting_structure": "a measured one from the Crystallography Open Database", "before_relaxation": {"space_group": "Cmc2_1", "cell": {"a": 4.441, "b": 20.035, "c": 14.053}, "sites": [["Ba", "4a", 0, 0.1209, 0], ["Ba", "4a", 0, 0.1275, 0.3618], ["Y", "4a", 0, 0.2049, 0.6622], ["Ga", "4a", 0, 0.4413, 0.2583], ["Te", "4a", 0, 0.0449, 0.6501], ["Te", "4a", 0, 0.296, 0.0171], ["Te", "4a", 0, 0.3128, 0.3164], ["Te", "4a", 0, 0.3527, 0.6797], ["Te", "4a", 0, 0.4982, 0.919]]}}, "values": {"volume_Å3_per_atom": 36.55, "density_g_per_cm3": 5.41, "formation_energy_eV_per_atom": -1.543, "band_gap_eV": 0.77, "least_direct_gap_eV": 0.77, "magnetic_order": "none"}, "measured": ["Measured at 153 K: a = 4.441 Å, b = 20.035 Å and c = 14.053 Å (Yin et al., Inorganic Chemistry, 2012; COD 4330899). The relaxed volume is 5.2% larger. In the measured cell, the relaxed fractional coordinates put every atom within 0.06 Å of its measured place."], "notes_on_the_results": {"notes": ["Relaxed Ba₂YGaTe₅: space group Cmc2_1, 18 atoms in the primitive cell, 36.55 Å³ per atom, 5.41 g/cm³", "Neighbours: Ba1 has 8 Te at 3.46 to 4.08 Å. Ba2 has 7 Te at 3.47 to 3.89 Å [1 more Te at 4.47 Å]. Y has 6 Te at 3.00 to 3.24 Å [YTe₆ octahedron, angles 85 to 95°]. Ga has 4 Te (1 at 2.58, 1 at 2.69 and 2 at 2.74 Å) [GaTe₄ tetrahedron, angles 102 to 116°]. Te1 has 2 Ga at 2.74 Å (110° apart), 1 Y at 3.24 Å and 1 Ba at 4.08 Å. Te2 has 2 Y at 3.05 Å (95° apart) and 3 Ba (2 at 3.54 and 1 at 3.58 Å). Te3 has 1 Ga at 2.69 Å, 2 Y at 3.16 Å and 3 Ba (2 at 3.72 and 1 at 3.89 Å). Te4 has 1 Y at 3.00 Å and 4 Ba (2 at 3.46 and 2 at 3.47 Å). Te5 has 1 Ga at 2.58 Å and 4 Ba (2 at 3.51 and 2 at 3.56 Å). The shortest Y–Ga distance is 3.95 Å.", "Formation energy: −1.543 eV per atom, from bcc Ba (space group Im-3m), hcp Y (space group P6_3/mmc, ferromagnetic in r²SCAN, unlike the real metal; the moments lower it by about 40 meV per atom), α-Ga (space group Cmce) and trigonal Te (space group P3_121).", "Magnetism: no moments survive from a start with parallel spins.", "Band gap (r²SCAN): 0.77 eV, direct, at Γ. Spin–orbit coupling, which is left out, may narrow this gap. In our tests on 257 tellurides, pooled over methods from PBE and r²SCAN to hybrids and G₀W₀, it took 0.2 eV off the gap in the median, and up to 0.6."]}, "run_times": {"this_calculation": ["ABINIT, r²SCAN single point, 2 runs (18 atoms): 6.2 min (10 k-points, spin-polarised, light settings) and 11 min (80 k-points) on 16 vCPUs (Intel Xeon).", "The learned potential PET-OMat, finite-difference Hessian to precondition DFT's relaxation, 2 runs (18 atoms): 10 to 13 s each on 4 vCPUs (Intel Xeon).", "ABINIT, r²SCAN relaxation, 2 runs (18 atoms): 32 min (40 k-points, 3 steps) and 60 min (20 k-points, 4 steps) on 16 vCPUs.", "ABINIT, r²SCAN single point with band energies (18 atoms, 40 k-points, bands at 82 k-points): 18 min on 16 vCPUs (Intel Xeon).", "Together these used 34 vCPU-hours."]}}